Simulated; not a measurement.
{"formula": "K3ScF6", "space_group": "P2_1/c", "property": "band gap", "method": {"name": "HSE06, without phonons or spin–orbit coupling, but for the values that name the coupling", "program": "our DFT code"}, "notes": ["Coordinates of k are in the reciprocal axes of the conventional cell."], "values": {"band_gap_eV": 9.0, "gap_type": "indirect", "valence_top_at": "zone-boundary point k = (0.5, 0, 0)", "conduction_bottom_at": "Γ", "least_direct_gap_eV": 9.09, "least_direct_gap_at": "Γ", "band_gap_with_spin_orbit_eV": 9.0}, "structure": {"cell": {"a": 6.138, "b": 6.397, "c": 10.634, "beta": 124.73}, "sites": [["K", "2a", 0, 0, 0], ["K", "4e", 0.2294, 0.0533, 0.7464], ["Sc", "2d", 0.5, 0, 0.5], ["F", "4e", 0.1894, 0.1746, 0.4552], ["F", "4e", 0.2676, 0.7415, 0.4339], ["F", "4e", 0.3877, 0.0494, 0.2832]], "relaxed_in": "r²SCAN", "starting_structure": "a calculated one from the Open Quantum Materials Database"}, "ground_state": {"method": "r²SCAN", "program": "our DFT code", "energy_above_hull_meV_per_atom": 0, "band_gap_eV": 7.67, "magnetic_order": "none"}, "notes_on_the_results": {"notes": ["Spin–orbit coupling doesn't change the gap in r²SCAN on this structure, and so is taken not to change HSE06's.", "The remaining notes are on the crystal's structure and ground state.", "An estimate puts this formula's other structure higher. It rests on a stored DFT result in ABINIT's r²SCAN, shifted by a fit to the scale of our DFT code's r²SCAN. Only the shift depends on a structure that a learned potential relaxed."], "on_the_method": {"known_error": "In our tests on 19 halides to which it gave over 6 eV, HSE06 was 2 eV narrower than the measured gap on average."}}, "run_times": {"this_property": ["Our DFT code, HSE06 single point with band energies (20 atoms, 18 k-points, bands at 8 k-points): 14 s on 16 vCPUs (AMD EPYC).", "Our DFT code, r²SCAN+SOC single point with band energies (20 atoms, 36 k-points, with a search for the band edges over many further k-points): 12 s on 16 vCPUs (AMD EPYC).", "Together these used 6.9 vCPU-minutes.", "Of these, the runs added for a study of the band edges with spin–orbit coupling (methods run: r²SCAN+SOC) used 3.2 vCPU-minutes.", "A calculation may also rest on runs that weren't added for it."]}}